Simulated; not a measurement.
{"step": "SiClI* → SiCl* + I*", "face": "NbSi₂(10-12)", "about": "Part of a network of reactions for the thermal atomic layer deposition of NbSi2 on itself. The slab was cut from the crystal at rev-vdW-DF2's lattice (a = 4.810, c = 6.607 Å), and is 7.6 Å thick, with its lowest 52% of atoms held and Si outermost. In rev-vdW-DF2 it had the lowest surface energy, by only 1 to 3%, of 24 endings of 6 low-index faces that aren't polar, each in its smallest cell, at chemical potentials midway between those of the film's equilibria with its two neighbouring solids. In rev-vdW-DF2's tests of this slab with Cl, CO and an adatom, a finer k-mesh than the energies' moved an energy of adsorption by up to 0.006 eV (0.5%), a wider cell (where the site was the same) by 0.01 eV (1.0%), and more held layers by 0.03 eV (2.5%), where the percentages are of those energies' mean size.", "method": "Plane-wave PAW DFT in our DFT code. rev-vdW-DF2 made the structures and vibrations, from starts that learned potentials proposed, and r²SCAN+rVV10, optB88-vdW and RPBE are single points on those structures. optB88-vdW is close kin to rev-vdW-DF2, so their agreement shows little, and RPBE has no dispersion, so it binds large fragments too weakly. A star marks what is adsorbed. Each fragment is alone in its cell on a clean face, where a film that grows is crowded and rough. Energies are electronic, with no zero-point energy unless they say so. The slab is Nb27Si60, with its lowest 45 atoms held, in a cell of 1.53 nm² by 25 Å, with a dipole correction. Its k-mesh is 2×2 shifted for structures and 3×3 shifted for energies, which are extrapolated from a Gaussian smearing of 0.2 eV. Each energy had a search for lower electronic states. rev-vdW-DF2's also tested for a magnet, and the other methods have spin only where it found one. Wavenumbers are with the slab held still, so by the reduced mass the stretch of a bond to one of its atoms is too low, by up to about half where that atom is much the lighter. Reactants and products are each at their lowest found, and apart, from runs that aren't among those timed here. Atoms count as bonded within 1.22 times the sum of their covalent radii plus 0.1 Å, and hollows of different stacking aren't told apart.", "search": "The learned potential PET-MAD began 18 scans and 40 guesses with the bonds half made, and refined the lowest, which it also tried at 24 other places. Another learned potential climbed from 32 copies of the lowest tops. DFT tried 3 of the lowest paths, and a lower one may exist. Moves between sites and conformers are taken to be faster than the step. One calculator jumped between all these structures, which is the likely cause of any warning on its trajectory's energy.", "known_errors": ["Against 15 barriers of small molecules on Ru, Rh, Ir and NiAl, derived from measurements (three are those of functionals that match molecular beams, one of them RPBE), the mean absolute error was 0.41 eV (46% of the mean size) in rev-vdW-DF2, 0.50 (55%) in r²SCAN+rVV10, 0.35 (39%) in optB88-vdW and 0.16 (18%) in RPBE. On average rev-vdW-DF2 put the 7 from the gas 0.56 eV (77%) too low, the 5 splittings on the surface 0.29 eV (31%) too low and the 3 recombinations 0.28 eV (22%) too high. In rev-vdW-DF2, 29 differences between them of over 0.2 eV (0.87 on average) were 58% off, and 86% had the right sign. So rev-vdW-DF2 missed our pass mark (0.2 eV and 25%, with differences under 50% off and 85% right in sign). RPBE met it. Trends between faces are barely tested. No measured case had a halogen, a precursor or a large ligand, or was on Mo or a silicide.", "A random 162 steps were searched again on PET-MAD alone, about three times as hard and from another seed. In rev-vdW-DF2 its top was over 0.1 eV lower (about 14% of a typical barrier) in 24, and that much higher in 11. Only 10 of the lower ones were converged saddles that lead to the products, and those were at most 0.5 eV lower.", "As a test of the program alone, VASP made r²SCAN+rVV10 single points on the same structures for 1099 steps of smaller fragments without spin. Its barriers differed from our DFT code's by a mean 0.004 eV (0.6% of their mean size), and by at most 0.03."], "outcome": "The top is a saddle that was converged on DFT's forces, with a negative curvature along its mode. DFT relaxations from its two sides gave the structures before and after it. Those could stop at 0.05 eV/Å, so either may be a shelf and no true minimum.", "top_above_the_reactants_eV": {"rev-vdW-DF2": -0.03, "r²SCAN+rVV10": -0.15, "optB88-vdW": -0.04, "RPBE": 0.09, "range": "0.24 eV, of values near zero (0.12 eV without RPBE)"}, "reaction_energy_eV": {"rev-vdW-DF2": -1.0, "r²SCAN+rVV10": -1.1, "optB88-vdW": -0.93, "RPBE": -0.95, "range": "0.17 eV, 17% of their mean size (0.17 eV without RPBE)", "signs": "agree"}, "rates": {"about": "By transition-state theory, at kT/h over the highest in free energy of the top and the two sides, with no tunnelling, diffusion or count of equivalent paths. Where two fragments meet, a constant is per site, and is to be multiplied by both coverages. The adsorbate's atoms vibrate harmonically on a rigid slab, with imaginary modes and those under 50 cm⁻¹ raised to that, which understates the entropy of what is loosely bound.", "°C": [200, 300, 400], "forward": {"rev-vdW-DF2_zero_point_change_to_the_top_eV": 0.0, "rev-vdW-DF2_prefactor_over_the_top_at_300_°C_per_s": "1.7e+12", "log10_rate_constant_per_s": {"rev-vdW-DF2": [12.6, 12.5, 12.5], "r²SCAN+rVV10": [13.0, 13.1, 13.1], "optB88-vdW": [12.7, 12.6, 12.6], "RPBE": [11.3, 11.5, 11.6], "range": [1.7, 1.6, 1.5], "range_without_RPBE": [0.4, 0.6, 0.6]}}, "backward": {"rev-vdW-DF2_zero_point_change_to_the_top_eV": -0.01, "rev-vdW-DF2_prefactor_over_the_top_at_300_°C_per_s": "4.3e+12", "log10_rate_constant_per_s": {"rev-vdW-DF2": [2.4, 4.2, 5.5], "r²SCAN+rVV10": [1.7, 3.8, 5.3], "optB88-vdW": [3.3, 4.9, 6.1], "RPBE": [1.6, 3.5, 4.9], "range": [1.7, 1.4, 1.2], "range_without_RPBE": [1.6, 1.1, 0.8]}}}, "in_rev-vdW-DF2": {"apart": {"SiClI*": "Si to 1 Nb and 1 Si; I to 1 Nb", "I*": "I to 1 Nb and 1 Si", "SiCl*": "Si to 2 Nb and 2 Si"}, "along_the_path": {"before": {"eV_against_the_top_on_the_structures_mesh": -0.01, "parting_Si2–I3_Å": 2.83, "bonded": "Si to 1 Nb and 2 Si; I to 1 Nb and 1 Si"}, "top": {"eV_against_the_top_on_the_structures_mesh": 0.0, "parting_Si2–I3_Å": 3.04, "bonded": "Si to 1 Nb and 2 Si; I to 1 Nb and 1 Si"}, "after": {"eV_against_the_top_on_the_structures_mesh": -0.87, "parting_Si2–I3_Å": 4.58, "bonded": "Si to 2 Nb and 2 Si; I to 1 Nb and 1 Si"}}, "at_the_top": {"bonds_to_the_slab_Å": {"Si2–Si(s)": [2.32, 2.91], "Si2–Nb(s)": [2.52], "I3–Si(s)": [2.85], "I3–Nb(s)": [2.96]}, "own_bonds_Å": {"Cl1–Si2": 2.07, "Si2–I3": 3.04}, "bader_charge_e": -0.42, "bader_charges_e": {"Cl1": -0.73, "Si2": 0.66, "I3": -0.35}, "work_function_eV": {"clean": 4.98, "with_it": 4.88}, "d_band_centre_of_the_bonded_atoms_when_clean_eV": 0.62, "largest_move_of_a_slab_atom_Å": 0.87, "wavenumbers_cm-1": "16 54 55 62 88 113 191 294 541", "structure_Å": "Cl1 0.00 0.00 2.55; Si2 -0.74 0.36 0.65; I3 -3.22 1.70 1.81; Nb(s) -1.17 -0.73 -1.58; Si(s) -0.16 2.24 -0.57; Si(s) -3.43 -0.11 -0.37; Nb(s) -4.61 2.40 -0.71"}}, "notes": ["In rev-vdW-DF2, r²SCAN+rVV10, optB88-vdW the top lies below the reactants or the products, so the barrier is only the rise to the higher of those."], "doubts": ["Some of these results are doubtful; see the notes after them."], "notes_on_the_results": {"doubts": ["On a rigid slab the saddle has no imaginary mode, so its lowest one is left out of the rates.", "The top moves an atom of the slab by 0.87 Å, so it doesn't simply lie on the face as that was cut."]}, "run_times": ["a search for a fragment's poses with the learned potential PET-MAD (90 atoms): 414 s on 16 vCPUs (AMD EPYC).", "a search for a step's saddles with the learned potential PET-MAD (90 atoms): 490 s on 16 vCPUs (AMD EPYC).", "rev-vdW-DF2 search for a saddle and its ends in our DFT code, with the learned potential PET-MAD choosing the steps, 2 runs (90 atoms): 336 to 685 s each on 16 vCPUs (AMD EPYC).", "rev-vdW-DF2 relaxation of a slab in our DFT code (87 atoms): 33 s on 16 vCPUs (AMD EPYC).", "rev-vdW-DF2 single point on a slab in our DFT code, with a search for lower electronic states, 3 runs (87 to 90 atoms): 16 to 199 s each on 16 vCPUs (AMD EPYC).", "r²SCAN+rVV10 single point on a slab in our DFT code, with a search for lower electronic states, 2 runs (87 to 90 atoms): 89 to 179 s each on 16 vCPUs (AMD EPYC).", "optB88-vdW single point on a slab in our DFT code, with a search for lower electronic states, 2 runs (87 to 90 atoms): 42 to 48 s each on 16 vCPUs (AMD EPYC).", "RPBE single point on a slab in our DFT code, with a search for lower electronic states, 2 runs (87 to 90 atoms): 24 to 30 s each on 16 vCPUs (AMD EPYC).", "searches for saddles and their ends with a learned potential, and not DFT (90 atoms): 6 s on one shared H100.", "rev-vdW-DF2 force constants of an adsorbate by finite differences in our DFT code (90 atoms): 260 s on 16 vCPUs (AMD EPYC)."]}